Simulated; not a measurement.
{"formula": "ZnBe3Se4", "space_group": "P-43m", "property": "Seebeck coefficient against doping and temperature", "of": {"carriers": "electrons"}, "method": {"name": "Boltzmann equation at a constant relaxation time, on HSE06's bands with spin–orbit coupling, as our own script fitted them to its levels and r²SCAN's", "program": "The DFT code and BoltzTraP2 26.3.1"}, "notes": ["BoltzTraP2 interpolated the bands from 94 k-points that symmetry leaves distinct, and misses further points near the edges by about 1 meV.", "Each mass is that of one parabolic band with as many electrons and the same conductivity or Seebeck coefficient.", "While one sign of carrier conducts, the coefficient depends on how the relaxation time changes with energy, and not on its length. The second set of values has scattering in proportion to the density of states, which in doped crystals missed measurements by more, nearly always falling short, and sometimes had the wrong sign.", "The highest power factor is sought among the dopings of 10¹⁷ to 10²¹ per cm³ that give the coefficient the carriers' own sign, and leave the Fermi level within 0.5 eV of the gap.", "Doping only moves the Fermi level in the static crystal's bands, which is crude at 10²¹ per cm³. Phonon drag and polarons are left out, and whether the crystal can be so doped or so heated isn't calculated.", "The remaining notes are on the crystal's structure and ground state.", "The gap in r²SCAN is typically 20 to 30% too narrow, by our tests."], "caution": "Some of these results are doubtful; see the notes after them.", "structure": {"cell": {"a": 5.293}, "sites": [["Zn", "1a", 0, 0, 0], ["Be", "3c", 0, 0.5, 0.5], ["Se", "4e", 0.2618, 0.2618, 0.2618]], "relaxed_in": "r²SCAN", "starting_structure": "a calculated one, made by putting other elements into a structure from the Materials Project or the Crystallography Open Database and relaxing it with the learned potential PET-OMat"}, "values": {"net_doping_per_cm3": [1e+18, 1e+19, 1e+20, 1e+21], "seebeck_coefficient_microvolt_per_K": {"300 K": [-489, -293, -117, -29], "600 K": [-576, -378, -189, -58], "900 K": [-628, -431, -238, -86]}, "seebeck_coefficient_with_scattering_by_density_of_states_microvolt_per_K": {"300 K": [-437, -246, -85, -14], "600 K": [-527, -331, -147, -29], "900 K": [-578, -380, -190, -46]}, "conductivity_over_relaxation_time_1e18_per_ohm_m_s": {"300 K": [0.068, 0.68, 6.9, 60], "600 K": [0.067, 0.67, 6.7, 59], "900 K": [0.065, 0.65, 6.5, 58]}, "fermi_level_above_the_conduction_band_bottom_eV": {"300 K": [-0.08, -0.01, 0.08, 0.37], "600 K": [-0.21, -0.09, 0.05, 0.36], "900 K": [-0.37, -0.19, 0.01, 0.35]}, "conductivity_mass_in_electron_masses": {"300 K": [0.41, 0.41, 0.41, 0.47], "600 K": [0.42, 0.42, 0.42, 0.48], "900 K": [0.43, 0.43, 0.44, 0.48]}, "seebeck_mass_in_electron_masses": {"300 K": [0.96, 0.96, 0.94, 0.97], "600 K": [0.95, 0.95, 0.94, 0.98], "900 K": [0.95, 0.95, 0.95, 1.0]}, "highest_power_factor_over_relaxation_time_1e10_W_per_m_K2_s": {"300 K": 9.5, "600 K": 26, "900 K": 46}, "doping_at_that_power_factor_per_cm3": {"300 K": 8e+19, "600 K": 2e+20, "900 K": 4e+20}, "seebeck_coefficient_at_that_power_factor_microvolt_per_K": {"300 K": -135, "600 K": -137, "900 K": -134}, "gap_of_these_bands_eV": 3.41}, "ground_state": {"method": "r²SCAN", "program": "dft", "energy_above_hull_meV_per_atom": 25, "magnetic_order": "none"}, "notes_on_the_results": {"notes": ["The bands are r²SCAN's, corrected by a fit to HSE06's own levels at 47 k-points. Near the edges the fit misses a point that is left out of it by about 1 meV, on average.", "The bands have a gap of 3.41 eV, against a gap of 3.03 eV in r²SCAN with spin–orbit coupling.", "Within 0.3 eV of their bottom, the conduction bands have minima at Γ (one valley, shared by 3 bands)."], "on_the_method": {"known_error": "In our only tests with gaps over 1 eV in r²SCAN, on three oxides and TiCoSb, whose gaps reach 2.2 eV, it fell short of all 14 measured coefficients, typically by a third."}}, "run_times": {"this_property": ["r²SCAN+SOC single point with band energies, 3 runs (8 atoms, 54 k-points): from 7 s (bands at 6 k-points) to 16 s (bands at 8 k-points) on 4 vCPUs (AMD EPYC), summing to 33 s.", "r²SCAN+SOC single point with band energies, 2 runs (8 atoms, 54 k-points): 12 s (bands at 39 k-points) and 18 s (bands at 54 k-points) on 16 vCPUs (AMD EPYC).", "Gaussian-process model of a hybrid's correction to the bands, 3 runs: 1 to 2 s each on 4 vCPUs (AMD EPYC), summing to 5 s.", "HSE06+SOC single point with band energies, 2 runs (8 atoms, 32 k-points, light settings): 1.9 min (bands at 18 k-points) and 2.6 min (bands at 23 k-points) on 16 vCPUs.", "BoltzTraP2, band interpolation and Boltzmann transport (8 atoms, 16 bands, 94 irreducible k-points): 10 s on 4 vCPUs (AMD EPYC).", "BoltzTraP2, band interpolation and search for valleys (8 atoms, 16 bands, 94 irreducible k-points): 10 s on 4 vCPUs (AMD EPYC).", "Together these used 85 vCPU-minutes."]}}